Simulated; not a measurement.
{"film": "amorphous Zr₂Al₂O₇", "guest": "Ni", "method": "Plane-wave PAW DFT in our DFT code, at Γ, in fixed periodic cells with one added atom of the guest. Many starts were proposed by a learned potential, and r²SCAN found every structure here, with a cutoff of 330 eV, coarse grids and a held total spin. Energies are single points at those structures, with a free spin and the program's search for lower electronic states, in r²SCAN, r²SCAN+rVV10 and PBEsol at 570 eV, and in HSE06 and DD-PBE0 at 510 eV. (The cutoffs are smooth, and the program's warnings quote their upper ends, 10% higher.) Another method may prefer another site, spin or path than r²SCAN's. DD-PBE0 is PBE0 with 1/ε∞ of exact exchange, here 0.26. A full shell with a wide gap was tested for a magnetic state only in r²SCAN. There is no spin–orbit coupling, and no thermal or zero-point term. A cell's highest filled and lowest empty Kohn–Sham levels are given where they lie at the guest, shifted for its images, which can put them outside the gap.", "cells": "The film is modelled by 6 periodic cells, with no surface, which were chosen from 8 for a low energy and a wide gap. First the learned potential PET-MAD-S 1.6 quenched them from the melt at a median rate of about 60 K/ps, with springs to keep hot anions from pairing. r²SCAN, in an earlier build of our DFT code, then aged each by keeping whichever of over 100 local disturbances lowered it, and r²SCAN+rVV10 relaxed it to zero stress. This record uses 2 of them.", "check_against_measurements": "We found no measured energy of solution or charge level to check these against. Ten ions' bonds in silica, two silicate glasses and As₂Se₃ were a mean of 3.7% from those in X-ray absorption, and mostly too long, which missed our mark of 3%. The measured ions have compensating charges nearby, which these lack, and six are in a glass of another composition.", "known_errors": "Cells scatter by a median 0.14 eV, and in 10 trials another seed's first search moved the stablest energy by a mean of 0.15 eV (each about 6% of a typical one), and at worst by 0.65 eV. In cells four times as large, 9 energies at charge +1 moved by a mean of 0.02 eV (about 1%), 16 at +2 by 0.10 eV (2%), and 10 at higher charges by 0.25 eV (5%), and at worst by 0.53 eV. About a tenth of charged sites have a potential that is centred away from the guest, and can be further off. VASP's r²SCAN, at the same structures, differed from 21 energies of solution by a mean of 0.04 eV (1.5%). A search twice as hard found a site over 0.1 eV lower for 16 of 81 charges, and ended that much higher for 3. Real films have rarer and deeper sites, and other defects, than a few small cells do, and their density may differ.", "film_alone": {"atoms_in_a_cell": {"Al": 20, "O": 70, "Zr": 20}, "density_g_per_cm3": 4.74, "r²SCAN_permittivity_at_Γ_as_a_median_of_three_cells": {"static": 15.85, "optical": 3.91}, "gap_at_Γ_eV": {"r²SCAN": 4.27, "r²SCAN+rVV10": 4.26, "PBEsol": 3.74, "HSE06": 5.4, "DD-PBE0": 6.26}}, "definitions": "An energy of solution is that of moving one atom from its own crystal (ferromagnetic fcc Ni, relaxed in each semilocal method on a dense mesh), or from the vacuum, to the lowest site found in a cell. Any electrons go to or from the middle of that method's gap. A real contact sets another Fermi level, and each eV higher adds the charge × 1 eV, so a negative energy needn't mean that the metal dissolves. A charge is the whole cell's, and needn't be the guest's oxidation state. Its images are corrected by Kumagai and Oba's scheme. Charges from −1 to +3 were tried. A learned potential relaxed over 100 starts in a cell, in its voids and its bonds, and at each charge r²SCAN relaxed the lowest few and some others. In cell 1 r²SCAN also started from low sites found there for W, Ir and Pt. In cell 2 r²SCAN also started from low sites found there for Al, Sn and Ti. The guest replaces no atom, so a slow reaction with the film could end lower. A charge has values only if r²SCAN leaves no loose electron, hole or spin in the film in at least half of the cells, though the film's own bonds may take up or give a pair of electrons. A level under 0 or over the gap lies in a band. Two of the film's atoms count as bonded up to 0.33 Å over their covalent radii's sum, unless both are Si, Ge, B or P and they share two or more N, O or C neighbours. A bond is listed as broken or made only if their distance also changes by over 0.5 Å, and a metal's contacts with metals, Si or Ge aren't listed.", "stablest_charge_at_mid-gap": {"r²SCAN": "+2", "r²SCAN+rVV10": "+2", "PBEsol": "+1", "HSE06": "+2", "DD-PBE0": "+2"}, "its_mean_energy_of_solution_eV": {"from_its_crystal": {"r²SCAN": 0.79, "r²SCAN+rVV10": 0.67, "PBEsol": 1.36}, "from_the_free_atom": {"r²SCAN": -3.8, "r²SCAN+rVV10": -4.18, "PBEsol": -4.1, "HSE06": -3.63, "DD-PBE0": -3.71}}, "references'_moments_μB": {"the_free_atom": 2.0, "an_atom_of_its_crystal": {"r²SCAN": 0.7, "r²SCAN+rVV10": 0.7, "PBEsol": 0.6}}, "mean_charge_levels_over_the_valence_edge_eV": {"r²SCAN": {"+3/+2": 0.51, "+2/+1": 2.39, "+1/0": 3.27, "0/−1": 3.74}, "r²SCAN+rVV10": {"+3/+2": 0.51, "+2/+1": 2.39, "+1/0": 3.26, "0/−1": 3.74}, "PBEsol": {"+3/+2": 0.75, "+2/+1": 1.55, "+1/0": 2.75, "0/−1": 3.37}, "HSE06": {"+3/+2": 0.77, "+2/+1": 3.28, "+1/0": 4.29, "0/−1": 4.43}, "DD-PBE0": {"+3/+2": 1.17, "+2/+1": 3.76, "+1/0": 4.76, "0/−1": 4.89}}, "methods_agree_on": {"the_stablest_charge": false, "the_sign_from_its_crystal": true, "the_sign_from_the_free_atom": true}, "by_charge": {"−1": {"mean_from_its_crystal_eV": {"r²SCAN": 3.78, "r²SCAN+rVV10": 3.67, "PBEsol": 3.74}, "mean_from_the_free_atom_eV": {"r²SCAN": -0.81, "r²SCAN+rVV10": -1.17, "PBEsol": -1.72, "HSE06": 0.28, "DD-PBE0": 0.31}, "r²SCAN_lowest_sites": {"cell 1": {"from_its_crystal_eV": 3.64, "charge_correction_in_that_eV": 0.08, "film's_bonds_changed": {"broken": {"Al–O": 1, "Zr–O": 1}, "made": {"Al–O": 1, "Zr–O": 1}}, "neighbours_Å": "O 2.02, O 2.03, O 2.20, O 2.40, Al 2.53, Zr 2.54, Zr 2.57, Al 2.60", "guest's_Bader_charge_e": -0.09, "cell's_moment_μB": 1.0, "guest's_Hirshfeld_moment_μB": 0.75, "highest_filled_level": {"over_the_film's_valence_edge_eV": 2.8, "share_on_the_guest": 0.34}, "lowest_empty_level": {"over_the_film's_valence_edge_eV": 4.15, "share_on_the_guest": 0.59}, "atoms_within_3.6_Å_of_the_guest_xyz": "O 0.26 1.73 -1.01; O 1.91 -0.23 0.65; O -0.49 -2.09 -0.48; O 0.47 -0.61 -2.28; Al -1.50 -1.09 -1.71; Zr -1.77 1.75 -0.52; Zr -1.42 -0.44 2.09; Al 1.24 -1.96 -1.17; Al 1.48 -0.37 2.34; O 0.34 -1.67 2.45; O -1.78 1.95 1.50; O 0.32 0.84 2.96; O -2.54 0.43 -1.93; Zr 1.24 1.20 -2.89; O -3.24 -0.27 1.02; O 2.45 2.37 0.31; O 3.05 -1.32 -1.38"}, "cell 2": {"from_its_crystal_eV": 3.92, "charge_correction_in_that_eV": 0.07, "film's_bonds_changed": {"made": {"Zr–O": 1}}, "neighbours_Å": "O 1.93, O 1.95, O 1.96, O 2.07, Zr 2.55", "guest's_Bader_charge_e": 0.76, "cell's_moment_μB": 1.0, "guest's_Hirshfeld_moment_μB": 0.93, "atoms_within_3.6_Å_of_the_guest_xyz": "O 0.32 -0.51 -1.84; O 0.11 1.92 -0.30; O 0.43 -1.88 0.36; O -0.82 0.42 1.85; Zr -2.01 1.51 0.43; O 2.06 0.91 1.41; Al 0.80 0.77 2.63; Al -1.12 -2.69 0.02; O -2.13 -1.74 1.19; Zr 1.95 -1.94 -1.36; O 2.87 0.05 -1.24; Al -1.07 -1.34 2.64; O -2.98 0.31 -1.02; Zr 1.53 0.96 -2.67; O -1.92 -2.28 -1.51; O 2.83 -1.70 0.63; Al 3.41 -0.01 0.55; O 0.76 -0.87 3.27; Zr 2.14 2.73 0.32; Al -0.45 3.20 -1.47"}}}, "0": {"mean_from_its_crystal_eV": {"r²SCAN": 2.18, "r²SCAN+rVV10": 2.06, "PBEsol": 2.24}, "mean_from_the_free_atom_eV": {"r²SCAN": -2.41, "r²SCAN+rVV10": -2.79, "PBEsol": -3.22, "HSE06": -1.46, "DD-PBE0": -1.44}, "r²SCAN_lowest_sites": {"cell 1": {"from_its_crystal_eV": 2.1, "film's_bonds_changed": {"broken": {"Al–O": 1}, "made": {"Al–O": 1}}, "neighbours_Å": "O 1.87, O 1.88, O 2.25, Zr 2.47", "guest's_Bader_charge_e": 0.2, "cell's_moment_μB": 0, "highest_filled_level": {"over_the_film's_valence_edge_eV": 2.05, "share_on_the_guest": 0.77}, "atoms_within_3.6_Å_of_the_guest_xyz": "O 1.69 0.77 0.19; O -1.78 -0.62 0.01; O 0.77 -0.35 -2.09; Zr -1.08 -0.94 2.01; Al 1.04 2.50 0.17; Zr 2.47 -0.90 -0.90; Al -2.18 -0.83 -1.80; O -1.52 0.69 -2.47; Al 0.21 1.18 -2.77; O 0.76 -1.12 2.77; O 0.95 2.45 -1.66; Zr 2.17 0.37 2.23; O -0.68 3.04 0.60; O -1.00 -2.31 -1.94; O -2.19 0.81 2.16; O 1.11 2.21 2.05; O 3.00 -1.29 1.09; Al 0.39 -1.81 -3.04; O 1.24 -3.28 0.72"}, "cell 2": {"from_its_crystal_eV": 2.26, "film's_bonds_changed": {"broken": {"Zr–O": 2}, "made": {"Al–O": 1, "Zr–O": 3}}, "neighbours_Å": "O 1.98, O 1.98, O 2.06, O 2.12, Zr 2.92", "guest's_Bader_charge_e": 0.78, "cell's_moment_μB": 2.0, "guest's_Hirshfeld_moment_μB": 0.95, "atoms_within_3.6_Å_of_the_guest_xyz": "O -1.46 -1.30 0.30; O 0.97 1.68 -0.38; O 0.20 0.02 -2.06; O -0.43 0.92 1.86; O 1.67 -1.98 0.78; Al 0.18 2.47 1.26; Zr -0.76 2.08 -1.69; O -2.43 1.01 -1.02; Al -2.85 -0.19 0.20; Zr 1.46 -2.17 -1.28; Al 1.85 0.81 -2.34; O 2.77 -0.62 -1.63; O -0.32 -2.38 -2.30; O -0.86 3.32 0.04; Zr -1.50 -0.10 3.13"}}}, "+1": {"mean_from_its_crystal_eV": {"r²SCAN": 1.04, "r²SCAN+rVV10": 0.93, "PBEsol": 1.36}, "mean_from_the_free_atom_eV": {"r²SCAN": -3.55, "r²SCAN+rVV10": -3.92, "PBEsol": -4.1, "HSE06": -3.05, "DD-PBE0": -3.08}, "r²SCAN_lowest_sites": {"cell 1": {"from_its_crystal_eV": 1.2, "charge_correction_in_that_eV": 0.07, "film's_bonds_changed": {"broken": {"Zr–O": 3}, "made": {"Al–O": 1, "Zr–O": 2}}, "neighbours_Å": "O 1.95, O 2.02, O 2.02, O 2.06, O 2.40, Zr 2.67", "guest's_Bader_charge_e": 0.75, "cell's_moment_μB": 1.0, "guest's_Hirshfeld_moment_μB": 0.92, "highest_filled_level": {"over_the_film's_valence_edge_eV": 2.22, "share_on_the_guest": 0.81}, "atoms_within_3.6_Å_of_the_guest_xyz": "O -0.10 -0.26 1.93; O 0.13 0.83 -1.83; O 1.53 -1.16 -0.61; O -1.46 1.45 0.08; O 1.24 2.03 0.32; Zr 2.22 0.91 -1.18; O -0.64 -1.65 -2.06; Al -2.72 0.02 -0.15; Zr -1.23 1.66 2.12; Zr -1.50 -1.93 1.84; Zr -0.25 2.82 -1.25; O -2.57 -0.07 1.73; O -2.53 -1.83 0.00; Al -1.07 -0.06 -2.94; Al 1.31 -0.92 2.70; O -2.80 0.07 -1.99; O 2.53 0.37 2.34; Zr 1.33 -2.05 -2.55"}, "cell 2": {"from_its_crystal_eV": 0.88, "charge_correction_in_that_eV": 0.06, "film's_bonds_changed": {"broken": {"Zr–O": 3}, "made": {"Al–O": 1, "Zr–O": 3}}, "neighbours_Å": "O 1.97, O 1.98, O 2.07, O 2.12, Zr 2.98", "guest's_Bader_charge_e": 0.79, "cell's_moment_μB": 1.0, "guest's_Hirshfeld_moment_μB": 0.96, "highest_filled_level": {"over_the_film's_valence_edge_eV": 2.15, "share_on_the_guest": 0.81}, "atoms_within_3.6_Å_of_the_guest_xyz": "O -1.46 -1.30 0.28; O 0.99 1.67 -0.39; O 0.17 0.05 -2.06; O -0.43 0.92 1.86; O 1.67 -1.97 0.77; Zr -0.77 2.09 -1.68; Al 0.18 2.48 1.28; O -2.44 1.03 -1.01; Al -2.85 -0.18 0.21; Zr 1.52 -2.22 -1.29; Al 1.83 0.83 -2.29; O 2.77 -0.63 -1.63; O -0.26 -2.38 -2.29; O -0.83 3.33 0.04; Zr -1.50 -0.10 3.14"}}}, "+2": {"mean_from_its_crystal_eV": {"r²SCAN": 0.79, "r²SCAN+rVV10": 0.67, "PBEsol": 1.68}, "mean_from_the_free_atom_eV": {"r²SCAN": -3.8, "r²SCAN+rVV10": -4.18, "PBEsol": -3.78, "HSE06": -3.63, "DD-PBE0": -3.71}, "r²SCAN_lowest_sites": {"cell 1": {"from_its_crystal_eV": 0.95, "charge_correction_in_that_eV": 0.38, "film's_bonds_changed": {"broken": {"Zr–O": 3}, "made": {"Al–O": 1, "Zr–O": 2}}, "neighbours_Å": "O 1.96, O 1.97, O 1.98, O 2.01, O 2.06", "guest's_Bader_charge_e": 1.23, "cell's_moment_μB": 2.0, "guest's_Hirshfeld_moment_μB": 1.6, "highest_filled_level": {"over_the_film's_valence_edge_eV": 0.25, "share_on_the_guest": 0.41}, "lowest_empty_level": {"over_the_film's_valence_edge_eV": 2.51, "share_on_the_guest": 0.75}, "atoms_within_3.6_Å_of_the_guest_xyz": "O 1.50 -1.15 -0.54; O -0.20 -0.41 1.92; O 0.08 0.81 -1.81; O -1.53 1.30 0.17; O 1.13 1.68 0.38; O -0.70 -1.64 -1.81; Zr 2.25 0.88 -1.23; Al -2.83 -0.04 -0.03; Zr -0.35 2.76 -1.18; Zr -1.35 1.56 2.25; Al -1.16 -0.14 -2.84; O -2.51 -1.84 0.10; Al 1.19 -1.03 2.79; O -2.68 -0.16 1.87; Zr -1.63 -2.04 1.99; O 2.42 0.26 2.47; O -2.91 0.00 -1.88; Zr 1.24 -2.14 -2.45"}, "cell 2": {"from_its_crystal_eV": 0.63, "charge_correction_in_that_eV": 0.34, "film's_bonds_changed": {"broken": {"Al–O": 1, "Zr–O": 2}, "made": {"Al–O": 1, "Zr–O": 3}}, "neighbours_Å": "O 1.99, O 2.00, O 2.07, O 2.10, O 2.14", "guest's_Bader_charge_e": 1.29, "cell's_moment_μB": 2.0, "guest's_Hirshfeld_moment_μB": 1.67, "highest_filled_level": {"over_the_film's_valence_edge_eV": -0.02, "share_on_the_guest": 0.34}, "lowest_empty_level": {"over_the_film's_valence_edge_eV": 2.38, "share_on_the_guest": 0.8}, "atoms_within_3.6_Å_of_the_guest_xyz": "O -1.61 -1.15 0.15; O 0.70 1.80 -0.50; O -0.62 1.04 1.67; O 1.35 -1.55 0.41; O 0.10 0.03 -2.13; Al -0.03 2.63 1.11; Zr 1.30 -2.10 -1.63; O -2.49 1.12 -1.15; Al -3.03 -0.06 0.04; Zr -0.96 2.30 -1.90; Al 1.66 0.91 -2.54; O 2.65 -0.53 -1.90; O -0.12 -1.33 3.10; Zr -1.73 0.02 2.97; O -0.52 -2.27 -2.55; Al 2.95 -1.32 1.26; O 3.25 1.17 0.58"}}}, "+3": {"mean_from_its_crystal_eV": {"r²SCAN": 2.41, "r²SCAN+rVV10": 2.28, "PBEsol": 2.8}, "mean_from_the_free_atom_eV": {"r²SCAN": -2.18, "r²SCAN+rVV10": -2.56, "PBEsol": -2.66, "HSE06": -1.7, "DD-PBE0": -1.75}, "r²SCAN_lowest_sites": {"cell 1": {"from_its_crystal_eV": 2.5, "charge_correction_in_that_eV": 0.83, "film's_bonds_changed": {"broken": {"Zr–O": 1}, "made": {"Al–O": 1, "Zr–O": 1}}, "neighbours_Å": "O 1.83, O 1.83, O 1.90, O 1.97, O 2.05, O 2.29", "guest's_Bader_charge_e": 1.38, "cell's_moment_μB": 1.0, "guest's_Hirshfeld_moment_μB": 0.87, "highest_filled_level": {"over_the_film's_valence_edge_eV": -0.59, "share_on_the_guest": 0.33}, "lowest_empty_level": {"over_the_film's_valence_edge_eV": 1.08, "share_on_the_guest": 0.45}, "atoms_within_3.6_Å_of_the_guest_xyz": "O -1.75 -0.52 -0.08; O -0.22 0.49 -1.75; O -0.01 -0.47 1.84; O 1.74 0.87 -0.30; O 1.15 -1.67 -0.33; O -0.32 2.06 0.95; Al 0.95 -1.93 1.42; Zr 0.37 2.46 -1.20; Al 0.41 1.32 2.42; Zr -2.27 0.63 -1.87; Zr -2.09 -2.04 1.50; Zr 3.04 -0.81 -1.02; O 2.17 1.01 2.29; O -1.71 2.58 -1.21; O -0.24 -1.90 -2.89; O -0.25 -3.12 1.51; Al 0.59 -3.09 -1.71"}, "cell 2": {"from_its_crystal_eV": 2.32, "charge_correction_in_that_eV": 0.75, "film's_bonds_changed": {"broken": {"Al–O": 2, "Zr–O": 2}, "made": {"Al–O": 1, "Zr–O": 3}}, "neighbours_Å": "O 1.84, O 1.91, O 1.92, O 1.93, O 2.07", "guest's_Bader_charge_e": 1.43, "cell's_moment_μB": 1.0, "guest's_Hirshfeld_moment_μB": 0.93, "lowest_empty_level": {"over_the_film's_valence_edge_eV": 0.76, "share_on_the_guest": 0.45}, "atoms_within_3.6_Å_of_the_guest_xyz": "O 0.77 1.62 -0.40; O -0.50 0.83 1.65; O -1.42 -1.26 0.23; O 0.31 -0.18 -1.90; O 1.48 -1.40 0.38; O -2.31 0.99 -1.04; Al 0.10 2.48 1.19; Al -2.88 -0.20 0.13; Zr 1.43 -2.20 -1.49; Zr -0.87 2.24 -1.85; Al 1.82 0.77 -2.40; O -0.36 -2.40 -2.47; O 2.85 -0.66 -1.85; Zr -1.61 -0.20 3.08; O -0.86 3.42 -0.06; O 0.01 -1.52 3.18; Al 3.02 -1.41 1.30"}}}}, "doubts": ["Some of these results are doubtful; see the notes after them."], "notes_on_the_results": {"doubts": ["At charge −1 in cell 2, in r²SCAN, r²SCAN+rVV10, PBEsol, HSE06 and DD-PBE0, an electron lies in the film, away from the guest.", "At charge 0 in cell 2, in r²SCAN, r²SCAN+rVV10, PBEsol, HSE06 and DD-PBE0, an electron lies in the film, away from the guest.", "At charge 0 in cell 2, the state in HSE06 and DD-PBE0 has a moment of about 0 μB, but the structure was found with 2."]}, "run_times": ["the guest's starting places, by geometry alone, 2 runs: 7 to 13 s each on 4 vCPUs (Intel Xeon).", "relaxations with a learned potential, and not DFT, 20 runs (111 atoms): 4 to 22 s each on one shared H100.", "relaxations at each charge, in r²SCAN at the searches' cutoff, in our DFT code, 2 runs (111 atoms): 184 to 200 s each on one H100.", "relaxations at each charge, in r²SCAN at the searches' cutoff, in our DFT code, 10 runs (111 atoms): 368 to 1,870 s each on 4 vCPUs (AMD EPYC 9755).", "single points in r²SCAN, then r²SCAN+rVV10, then PBEsol, with the search for lower states, in our DFT code, 12 runs (110 to 111 atoms): 90 to 389 s each on 8 vCPUs (AMD EPYC, AMD EPYC 9755).", "single points in HSE06, then DD-PBE0, with the search for lower states, in our DFT code, 2 runs (110 atoms): 14 to 20 s each on one H200.", "relaxations of the film with the guest taken out, in r²SCAN at the searches' cutoff, in our DFT code, 2 runs (110 atoms): 354 to 421 s each on 4 vCPUs (AMD EPYC 9755).", "single points in r²SCAN, with the search for lower states, in our DFT code, 2 runs (110 atoms): 218 to 254 s each on 8 vCPUs (AMD EPYC 9755).", "single points in HSE06, then DD-PBE0, with the search for lower states, in our DFT code, 10 runs (111 atoms): 25 to 63 s each on one H100.", "the free atom in r²SCAN, in our DFT code (1 atoms): 366 s on 8 vCPUs (AMD EPYC).", "the free atom in r²SCAN+rVV10, in our DFT code (1 atoms): 402 s on 8 vCPUs (AMD EPYC).", "the free atom in PBEsol, in our DFT code (1 atoms): 344 s on 8 vCPUs (AMD EPYC).", "the free atom in HSE06, in our DFT code (1 atoms): 171 s on 8 vCPUs (AMD EPYC).", "the free atom in DD-PBE0, in our DFT code (1 atoms): 549 s on 8 vCPUs (AMD EPYC).", "the guest's own crystal, relaxed in r²SCAN, in our DFT code (1 atoms): 9 s on 8 vCPUs (AMD EPYC).", "the guest's own crystal, relaxed in r²SCAN+rVV10, in our DFT code (1 atoms): 8 s on 8 vCPUs (AMD EPYC).", "the guest's own crystal, relaxed in PBEsol, in our DFT code (1 atoms): 8 s on 8 vCPUs (AMD EPYC)."]}